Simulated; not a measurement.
{"formula": "Cu2HgSiTe4", "space_group": "I-42m", "property": "quasiparticle band gap", "method": {"name": "G₀W₀ from HSE06 with the DFT code's correction for the incomplete basis, without phonons or spin–orbit coupling, but for the values that name the coupling", "program": "The DFT code, with the basis correction from", "known_error": "In our tests on 40 compounds of Cu, G₀W₀ from HSE06 with the basis correction and the self-energy's diagonal alone missed 27 measured band gaps by 0.2 eV on average (by 5% in the median) and by 0.9 at worst, and was too wide in 20 and too narrow in 7. It lay from 0.15 eV above to 0.96 eV above the 13 measured optical gaps, which excitons can lower, and differed from them by 14% in the median. Spin–orbit coupling was included in 1 of those tests."}, "notes": ["For the gap with spin–orbit coupling, each band edge is moved as the coupling moves it in r²SCAN.", "Coordinates of k are in the reciprocal axes of the conventional cell.", "The remaining notes are on the crystal's structure and ground state.", "The ground state's two gaps alone don't show whether spin–orbit coupling has inverted the bands."], "caution": "Some of these results are doubtful; see the notes after them.", "structure": {"cell": {"a": 6.117, "c": 11.78}, "sites": [["Cu", "4d", 0, 0.5, 0.25], ["Hg", "2a", 0, 0, 0], ["Si", "2b", 0, 0, 0.5], ["Te", "8i", 0.2295, 0.2295, 0.3646]], "relaxed_in": "r²SCAN+rVV10", "starting_structure": "a calculated one from the Materials Project"}, "values": {"band_gap_eV": 1.05, "gap_type": "direct, or nearly so", "valence_top_at": "Γ", "conduction_bottom_at": "Γ", "least_direct_gap_eV": 1.05, "numerical_error_eV": 0.25, "quasiparticle_weight_at_valence_top": 0.76, "quasiparticle_weight_at_conduction_bottom": 0.79, "gap_between_the_same_states_in_HSE06_eV": 0.88, "gap_between_the_same_states_with_bare_exchange_eV": 6.2, "band_gap_with_spin_orbit_eV": 0.89, "least_direct_gap_with_spin_orbit_eV": 0.89}, "ground_state": {"method": "r²SCAN+rVV10", "program": "dft", "energy_above_hull_meV_per_atom": 0, "band_gap_eV": 0.3, "band_gap_with_spin_orbit_eV": 0.14, "magnetic_order": "none"}, "notes_on_the_results": {"notes": ["Other k-points, in another valley or along a flat band, lie so near an edge in energy that whether the gap is direct is too close to tell.", "In r²SCAN+rVV10 the conduction-band bottom is at the zone-boundary point k = (0.5, 0.5, 0), where G₀W₀'s band is too near its own bottom to tell which is lower.", "On 64 k-points, with the screening and the empty bands cut off at 100 eV, G₀W₀'s gap is an unconverged 0.84 eV between the final edge states. Extrapolating the mesh, from 32 and 64 points, changes that by +0.04 eV. The DFT code's own correction for the incomplete basis, taken from two further runs on that finer mesh, one without it and one with it and with the program's own choice of bands and screening cutoff, changes it by +0.17 eV. The numerical error is about ±0.25 eV, mostly from the basis. The basis's share of that error isn't measured for this crystal, but is taken as 40% of the correction, and at least 0.25 eV.", "The compact d levels of Cu converge very slowly with the basis in GW, so where they form a band edge, the gap rests on the DFT code's correction for that basis, and may be off by a few tenths of an eV.", "With the coupling, r²SCAN's least direct gap is 0.20 eV. Its bands are taken not to be inverted, since the states on the gap's two sides don't exchange their weights on the elements.", "As is usual, this G₀W₀ takes only the self-energy's diagonal, and linearises the quasiparticle equation. The weights Z are from the runs without the basis correction.", "The DFT code gives the quasiparticle levels and their correction for the basis, and our own scripts extrapolate them in k-points and interpolate them onto a denser mesh of k-points."]}, "run_times": {"this_property": ["G₀W₀@HSE06 quasiparticle energies with their ground state, 2 runs (8 atoms, 563 bands, 100 eV screening cutoff): 6.3 min (32 k-points) and 18 min (4×4×4 k-mesh) on 16 vCPUs (Intel Xeon).", "r²SCAN+rVV10 single point with band energies, 2 runs (8 atoms, 5×5×5 k-mesh): 28 s (bands at 2 k-points) and 30 s (bands at 10 k-points) on 4 vCPUs (Intel Xeon).", "G₀W₀@HSE06 quasiparticle energies without the basis correction, with their ground state (8 atoms, 4×4×4 k-mesh, 563 bands, 100 eV screening cutoff): 15 min on 4 vCPUs (Intel Xeon).", "G₀W₀@HSE06 quasiparticle energies with the basis correction, with their ground state (8 atoms, 4×4×4 k-mesh, 354 bands, 100 eV screening cutoff): 6.9 min on 4 vCPUs (Intel Xeon).", "r²SCAN single point, 2 runs (8 atoms): 4 s (75 k-points) and 18 s (200 k-points) on 4 vCPUs (AMD EPYC).", "r²SCAN single point with band energies, 5 runs (8 atoms): from 8 s (75 k-points, bands at 7 k-points) to 21 s (5×5×5 k-mesh, bands at 7 k-points) on 4 vCPUs, summing to 74 s.", "r²SCAN+SOC single point with band energies (8 atoms, 75 k-points, with a search for the band edges): 1.9 min on 16 vCPUs (Intel Xeon).", "r²SCAN+SOC single point with band energies (8 atoms, 75 k-points, bands at 7 k-points): 47 s on 4 vCPUs (AMD EPYC).", "Together these used 8.7 vCPU-hours."]}}